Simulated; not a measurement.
{"formula": "C12H11ClFeO", "space_group": "P2_1", "property": "band gap", "method": {"name": "HSE06, without phonons or spin–orbit coupling, but for the values that name the coupling", "program": "dft", "known_error": ""}, "notes": ["If this gap lies between the filled and the empty d levels of Fe, HSE06 may overstate it, since in pyrite it sets such levels over 1 eV farther apart than GW does (Zhang and Jiang, 2021, Front. Chem. 9, 747972).", "Coordinates of k are in the reciprocal axes of the conventional cell."], "structure": {"cell": {"a": 7.292, "b": 9.513, "c": 7.429, "beta": 99.42}, "sites": [["Fe", "2a", 0.2006, 0.0004, 0.1635], ["H", "2a", 0.0484, 0.2133, 0.3554], ["H", "2a", 0.1039, 0.3325, 0.9612], ["H", "2a", 0.1273, 0.7585, 0.3488], ["H", "2a", 0.1529, 0.6132, 0.9546], ["H", "2a", 0.2202, 0.9925, 0.5422], ["H", "2a", 0.1866, 0.1217, 0.8173], ["H", "2a", 0.2417, 0.3863, 0.5853], ["H", "2a", 0.2537, 0.8447, 0.8529], ["H", "2a", 0.3794, 0.2528, 0.1145], ["H", "2a", 0.4506, 0.3644, 0.4945], ["H", "2a", 0.4783, 0.8004, 0.1728], ["C", "2a", 0.0353, 0.104, 0.3158], ["C", "2a", 0.0471, 0.402, 0.8512], ["C", "2a", 0.0714, 0.5511, 0.8488], ["C", "2a", 0.0741, 0.8624, 0.3121], ["C", "2a", 0.1247, 0.9874, 0.4147], ["C", "2a", 0.2786, 0.0726, 0.9283], ["C", "2a", 0.3126, 0.9251, 0.948], ["C", "2a", 0.3406, 0.4386, 0.5119], ["C", "2a", 0.3779, 0.1419, 0.084], ["C", "2a", 0.4179, 0.5666, 0.6191], ["C", "2a", 0.4323, 0.9017, 0.1168], ["C", "2a", 0.4761, 0.0367, 0.2008], ["O", "2a", 0.3917, 0.6863, 0.5608], ["Cl", "2a", 0.2201, 0.4824, 0.2912]], "relaxed_in": "r²SCAN+rVV10", "starting_structure": "a measured one from the Crystallography Open Database"}, "values": {"band_gap_eV": 3.92, "gap_type": "indirect", "valence_top_at": "zone-boundary point k = (0.5, 0, −0.5)", "conduction_bottom_at": "Γ", "least_direct_gap_eV": 3.96, "least_direct_gap_at": "Γ", "band_gap_with_spin_orbit_eV": 3.91}, "ground_state": {"method": "r²SCAN+rVV10", "program": "dft", "energy_above_hull_meV_per_atom": 239, "band_gap_eV": 2.44, "magnetic_order": "none"}, "notes_on_the_results": {"notes": ["The gap with spin–orbit coupling is HSE06's, less the 0.01 eV that the coupling takes from the gap in r²SCAN on this structure."]}, "run_times": {"this_property": ["HSE06 single point with band energies (52 atoms, 20 k-points, bands at 8 k-points): 57 s on 16 vCPUs (AMD EPYC).", "r²SCAN single point, 2 runs (52 atoms): 7 s (20 k-points) and 19 s (90 k-points) on 16 vCPUs (AMD EPYC).", "r²SCAN single point with band energies, 2 runs (52 atoms, 20 k-points): 21 s (bands at 65 k-points) and 24 s (bands at 54 k-points) on 16 vCPUs (AMD EPYC).", "r²SCAN+SOC single point with band energies (52 atoms, 20 k-points, with a search for the band edges over many further k-points): 2.2 min on 16 vCPUs (Intel Xeon).", "Together these used 69 vCPU-minutes.", "Of these, the runs added for a study of the band edges with spin–orbit coupling (methods run: r²SCAN, r²SCAN+SOC) used 54 vCPU-minutes.", "A calculation may also rest on runs that weren't added for it."]}}